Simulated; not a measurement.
{"formula": "Mg2Au2Zn", "space_group": "Immm", "property": "relaxed structure and formation energy", "method": {"name": "r²SCAN", "program": "our DFT code", "known_error": "On alloys and other crystals with few anions or none in our tests, it missed measured formation enthalpies by 0.05 eV per atom and volumes by 1.5% on average. Its competing phases and elements may have used any of our builds. Put on one zero, their energies agreed within 0.13 meV per atom in nine of ten, but about one magnetic run in fifty ended in another state."}, "notes": ["A learned potential took the relaxation's first steps, and DFT finished it. No distortion of lower symmetry was looked for, except any that an order of spins or orbitals brings, so the crystal may be unstable against one.", "The values with spin–orbit coupling rest on a further run, with no atom moved. All the others leave it out. In our tests on six compounds, our DFT code and VASP differed by 0.01 eV per atom on average in the coupling's effect on the formation energy.", "The hull is built from a list of measured and predicted phases of these elements, in the same method. Most of those were relaxed by a learned potential and then loosely by DFT, which in a few left the potential's cell as it was.", "In our tests the cohesive energies of 22 transition metals missed by 0.4 eV per atom on average, and a compound carries its elements' errors in proportion.", "The states at the Fermi level are averaged over about 0.1 eV.", "The formation energy is relative to hcp Mg, fcc Au and hcp Zn.", "Our list of phases has no other structure of this formula, so none was compared."], "structure": {"cell": {"a": 4.219, "b": 5.636, "c": 7.775}, "sites": [["Mg", "4i", 0, 0, 0.3076], ["Au", "4g", 0, 0.2608, 0], ["Zn", "2b", 0, 0.5, 0.5]], "relaxed_in": "r²SCAN", "before_relaxation": {"source": "a calculated one from the Alexandria database", "space_group": "Immm", "cell": {"a": 4.274, "b": 5.666, "c": 7.894}, "sites": [["Mg", "4i", 0, 0, 0.307], ["Au", "4g", 0, 0.2612, 0], ["Zn", "2b", 0, 0.5, 0.5]]}}, "values": {"formation_energy_eV_per_atom": -0.437, "energy_above_hull_meV_per_atom": 60, "cohesive_energy_eV_per_atom": 2.78, "band_gap_eV": 0.0, "states_at_fermi_level_per_eV_per_atom": 0.33, "unenhanced_sommerfeld_coefficient_mJ_per_K2_per_mol_of_atoms": 0.79, "density_g_per_cm3": 9.12, "volume_Å3_per_atom": 18.49, "magnetic_order": "none", "formation_energy_with_spin_orbit_eV_per_atom": -0.456, "band_gap_with_spin_orbit_eV": 0.0, "states_at_fermi_level_with_spin_orbit_per_eV_per_atom": 0.34, "dimensions_of_bonding": 3, "is_polar": false, "nearest_neighbours_Å": {"Au–Zn": 2.57, "Mg–Au": 2.81}, "neighbours": {"Mg": "6 Au (2 at 2.81 and 4 at 2.92 Å), 1 Mg at 2.99 Å and 4 Zn at 3.19 Å", "Au": "2 Zn at 2.57 Å, 2 Au at 2.70 and 2.94 Å and 6 Mg (2 at 2.81 and 4 at 2.92 Å)", "Zn": "4 Au at 2.57 Å and 8 Mg at 3.19 Å [distorted icosahedron]"}, "lowest_mixture_of_other_formulas": [{"formula": "MgAuZn", "space_group": "Cmcm", "share_of_atoms": 0.6, "formation_energy_eV_per_atom": -0.421, "structure_is_from": "Alexandria"}, {"formula": "MgAu", "space_group": "Pm-3m", "share_of_atoms": 0.4, "formation_energy_eV_per_atom": -0.61, "structure_is_from": "the Materials Project"}], "energy_above_that_mixture_meV_per_atom": 60}, "notes_on_the_results": {"notes": ["No lower state came from starting with parallel spins."]}, "run_times": {"relaxation_and_ground_state": ["The learned potential PET-MAD, first guess at the structure, which DFT may not use (5 atoms): 17 s on 4 vCPUs (AMD EPYC).", "Our DFT code, r²SCAN single point, 5 runs (5 atoms): from 9 s (432 k-points, light settings) to 18 s (432 k-points, spin-polarised, light settings) on 4 vCPUs (Intel Xeon), summing to 66 s.", "Our DFT code, r²SCAN relaxation (5 atoms, 576 k-points, 5 steps): 20 s on 4 vCPUs (Intel Xeon).", "Our DFT code, r²SCAN relaxation (5 atoms, 1,152 k-points, 5 steps): 14 s on 16 vCPUs (Intel Xeon).", "Our DFT code, r²SCAN single point with band energies (5 atoms, 576 k-points, bands at 356 k-points): 17 s on 4 vCPUs (Intel Xeon).", "Our DFT code, r²SCAN single point with density of states (5 atoms, 256 k-points, 2,048-point k-mesh for the density of states): 25 s on 4 vCPUs (Intel Xeon).", "Our DFT code, r²SCAN+SOC single point with density of states (5 atoms, 256 k-points, 2,048-point k-mesh for the density of states): 16 s on 16 vCPUs (Intel Xeon).", "Together these used 18 vCPU-minutes."]}}